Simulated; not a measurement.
{"formula": "Na2BaOsO5", "space_group": "Immm", "property": "effective masses", "method": {"name": "r²SCAN without spin–orbit coupling or phonons, as the bare bands' conductivity masses, averaged over each edge's carriers at 300 K", "program": "The DFT code and BoltzTraP2 26.3.1", "known_error": "We have no test on magnets or on bands as narrow as its holes', whose masses depend strongly on the functional, and whose real carriers often hop as small polarons."}, "notes": ["A carrier's mass is the harmonic mean over directions.", "The distance to the next band is the least at one k-point, among the states within 0.1 eV of the edge.", "Spin–orbit coupling on its heavy atoms can change the masses markedly.", "The moments are held in their order, which a real crystal may have lost at 300 K. Another order, even of nearly the same energy, can halve or double a heavy mass.", "The remaining notes are on the crystal's structure and ground state.", "The magnetic orders were compared without spin–orbit coupling, which is strong on Os, and can change which is lowest.", "r²SCAN can choose the wrong magnetic order, or give one to a crystal that really has none."], "caution": "Some of these results are doubtful; see the notes after them.", "structure": {"cell": {"a": 3.883, "b": 5.784, "c": 11.046}, "sites": [["Na", "4i", 0, 0, 0.2805], ["Ba", "2b", 0, 0.5, 0.5], ["Os", "2d", 0.5, 0, 0.5], ["O", "2c", 0.5, 0.5, 0], ["O", "8l", 0, 0.267, 0.1217]], "relaxed_in": "r²SCAN", "starting_structure": "a calculated one from the Alexandria database"}, "values": {"electron_mass_mₑ": 1.2, "electron_masses_by_direction_mₑ": {"along b": 0.68, "along c": 1.9, "along a": 2.1}, "electron_density_of_states_mass_mₑ": 1.3, "effective_density_of_conduction_states_at_300_K_per_cm3": 3.6e+19, "distance_to_the_next_conduction_band_of_its_spin_eV": 0.67, "hole_mass_mₑ": 4.9, "hole_masses_by_direction_mₑ": {"along a": 3.0, "along b": 6.0, "along c": 8.7}, "hole_density_of_states_mass_mₑ": 6.2, "effective_density_of_valence_states_at_300_K_per_cm3": 3.8e+20, "distance_to_the_next_valence_band_of_its_spin_eV": 0.05}, "ground_state": {"method": "r²SCAN", "program": "dft", "energy_above_hull_meV_per_atom": 57, "magnetic_order": "antiferromagnetic"}, "notes_on_the_results": {"notes": ["The gap of these bands, 0.15 eV, is well under HSE06's, 1.25, but HSE06 can overstate the gaps of such compounds, so either may be the nearer.", "The real crystal may be a metal, without these band edges.", "The magnetic cell is twice as large as the crystal's primitive cell. That folds the bands, so the next band can be the same one, brought from another wavevector.", "The remaining notes are on the crystal's structure and ground state.", "Without a U, the gap in r²SCAN of a compound with moments on an open d shell can be several times too narrow."]}, "run_times": {"this_property": ["r²SCAN single point with band energies, 5 runs (18 atoms, 180 k-points, spin-polarised): from 23 s (bands at 67 k-points) to 78 s (bands at 320 k-points) on 16 vCPUs (Intel Xeon), summing to 3.7 min.", "BoltzTraP2, band interpolation and Boltzmann transport (18 atoms, 6 bands, 577 irreducible k-points): 8 s on 4 vCPUs (AMD EPYC).", "Together these used 60 vCPU-minutes."]}}